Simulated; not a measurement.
{"formula": "ZnAlON", "space_group": "Pmc2_1", "property": "band gap's change with temperature", "method": {"name": "the non-adiabatic theory of Allen, Heine and Cardona, with r²SCAN's electrons and harmonic phonons from displaced atoms in a supercell, and a learned potential's thermal expansion", "program": "VASP 6.6.1, with our DFT code for the Born charges, the electronic permittivity and the expansion's effect on the gap; UPET 0.3.1 for the learned potentials; phonopy 4.13.0 to test the phonons; and our own scripts for the force constants, the longest polar waves, Fröhlich's estimate and the expansion", "known_error": "In our tests on tetrahedral group IV, III–V and II–VI semiconductors, 12 slopes near 300 K were typically 12% off measurement, mostly too gentle, and 15 zero-point shifts 40% off (most against the values in Miglio et al., arXiv:2011.12765), mostly too large in size, but other crystals may err far more: in LiH the method missed nearly all of the gap's measured fall from 0 to 300 K."}, "notes": ["Each shift, and each change of the cell, is from the static crystal, whose atoms are at rest. A band edge's shift is positive upward in energy. The edges' wave vectors are the ground state's, and a real or warm crystal may order its valleys otherwise. Excitons, spin–orbit coupling and the phonons' anharmonicity are left out.", "The thermal expansion is by the quasi-harmonic approximation to first order, in the learned potential PET-OMAD, on a structure that the potential relaxed and DFT didn't. Its strains are put on the cell that is given, and DFT gives their effect on the gap.", "Such potentials' expansions are typically 10 to 20% off measurement, and sometimes far more, and they often err on which axis expands more.", "The phonons were calculated in one supercell, of 96 atoms and with one wave vector for its electrons, and interpolated to a mesh of 24×16×14, with a correction for longer polar waves.", "A broadening of the levels by 20 meV leaves the polar phonons' part of the slope unsure by about 20%, and usually too steep.", "The interpolation has the atoms' dipoles but not their quadrupoles, which overstates the piezoelectric coupling to sound, and can steepen the gap's fall by a few hundredths of a meV/K.", "Fröhlich's binding, αħω, is what the field of the polar phonons alone would give a carrier at its band edge, and is only for comparison. Its mass is the square of the mean of √m over directions and over the edge's bands, a polar phonon's energy from the edge.", "A band edge's k is in the reciprocal vectors of the cell that is given.", "The gap at 300 K is the ground state's gap plus the shift, so it has that gap's error.", "The remaining notes are on the crystal's structure and ground state.", "The gap of an oxide of Zn, Cd, In or tetravalent Sn in r²SCAN is often half the real one."], "structure": {"cell": {"a": 3.146, "b": 5.514, "c": 5.084}, "sites": [["Zn", "2a", 0, 0.1504, 0], ["Al", "2b", 0.5, 0.3352, 0.4872], ["O", "2b", 0.5, 0.3609, 0.8456], ["N", "2a", 0, 0.1899, 0.3849]], "relaxed_in": "r²SCAN", "starting_structure": "a calculated one from the Open Quantum Materials Database"}, "values": {"slope_at_300_K_meV_per_K": -0.47, "zero_point_shift_meV": -321, "shift_at_300_K_meV": -396, "change_from_0_to_300_K_meV": -75, "band_gap_at_300_K_in_r²SCAN_eV": 2.09, "by_vibrations_at_a_fixed_lattice": {"slope_at_300_K_meV_per_K": -0.43, "zero_point_shift_meV": -287, "shift_at_300_K_meV": -357}, "by_thermal_expansion": {"slope_at_300_K_meV_per_K": -0.05, "zero_point_shift_meV": -33, "shift_at_300_K_meV": -38}, "valence_edge_at_a_fixed_lattice": {"at": "the zone-boundary point k = (0.5, 0.5, 0)", "slope_at_300_K_meV_per_K": 0.23, "zero_point_shift_meV": 168, "shift_at_300_K_meV": 207}, "conduction_edge_at_a_fixed_lattice": {"at": "Γ", "slope_at_300_K_meV_per_K": -0.19, "zero_point_shift_meV": -120, "shift_at_300_K_meV": -150}, "frohlich_coupling": {"hole": 1.8, "electron": 0.93}, "frohlich_binding_meV": {"hole": 138, "electron": 71}, "frohlich_mass_m_e": {"hole": 1.1, "electron": 0.28}, "mean_electronic_permittivity": 4.2, "mean_static_permittivity": 8.9, "mean_polar_phonon_meV": 76, "mean_phonon_meV": 53, "rms_displacement_along_one_axis_pm": {"N": {"0 K": 5.0, "300 K": 6.7}, "O": {"0 K": 5.1, "300 K": 6.9}, "Al": {"0 K": 4.2, "300 K": 6.1}, "Zn": {"0 K": 4.1, "300 K": 7.5}}, "volume_change_in_a_learned_potential_percent": {"0 K": 0.83, "300 K": 1.09}, "axes_change_at_300_K_in_a_learned_potential_percent": {"a": 0.29, "b": 0.6, "c": 0.2}}, "ground_state": {"method": "r²SCAN", "program": "our DFT code", "energy_above_hull_meV_per_atom": 0, "band_gap_eV": 2.48, "magnetic_order": "none"}, "notes_on_the_results": {"notes": ["A second learned potential, PET-MAD, gives its own expansion, likewise of a structure that it relaxed, which moves the gap by −34 meV at 0 K and −41 meV at 300 K, with a slope of −0.054 meV/K.", "Halving that mesh moves the shifts at 0 and 300 K by 18 and 9 meV, and the slope by 0.03 meV/K.", "In VASP's runs for the vibrations, the gap between the wave vectors of the ground state's edges is 2.50 eV before any shift."]}, "run_times": {"this_property": ["Our DFT code, r²SCAN single point, 8 runs (8 atoms): from 7 s (168 k-points) to 15 s (450 k-points) on 4 vCPUs, summing to 88 s.", "Our DFT code, r²SCAN DFPT permittivity and Born charges with their ground state (8 atoms, 168 k-points, further k-points of its own for the field's response): 9 s on 16 vCPUs (AMD EPYC).", "The learned potential PET-OMAD, relaxation, and quasi-harmonic phonons in supercells (8-atom unit cell): 1.7 min on 4 vCPUs (AMD EPYC).", "Our DFT code, r²SCAN single point with band energies, 7 runs (8 atoms, 108 k-points, bands at 69 k-points): 9 to 10 s each on 4 vCPUs, summing to 64 s.", "The learned potential PET-MAD, relaxation, and quasi-harmonic phonons in supercells (8-atom unit cell): 2.2 min on 4 vCPUs (AMD EPYC).", "Our DFT code, r²SCAN single point with band energies, 3 runs (8 atoms, 108 k-points, bands at 7 k-points): 5 to 8 s each on 4 vCPUs (AMD EPYC), summing to 20 s."]}}